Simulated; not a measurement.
{"formula": "ZnSb", "space_group": "Pbca", "property": "the gap and the moments in a hybrid functional", "method": {"name": "a hybrid functional, starting from the crystal as relaxed in r²SCAN", "program": "dft", "settings": {"hybrid": "B3LYP"}, "run_in": "B3LYP", "as_run": ["The DFT code calculated the crystal as relaxed in r²SCAN, with no atom moved, in B3LYP, which has 20% exact exchange at every range, with parameters fitted to molecules."], "in_general": "Bands and any moments are made self-consistent in the hybrid from the ground state's magnetic order, with atoms held and without spin–orbit coupling. The less a crystal screens, the more exact exchange it needs. In our tests against 125 nonmagnetic solids' measured gaps, HSE06 was mostly nearer where PBE0 gave under 5 eV, which averaged 0.5 too wide. PBE0 was nearer above. Beyond 6.5 eV both fell short. The DFT code gives the levels and the moments, and our own scripts find the band edges among them."}, "notes": ["The DFT code calculated the crystal as relaxed in r²SCAN, with no atom moved, in B3LYP, which has 20% exact exchange at every range, with parameters fitted to molecules."], "values": {"band_gap_by_B3LYP_in_eV": 0.91}, "structure": {"cell": {"a": 6.22, "b": 7.729, "c": 8.138}, "sites": [["Zn", "8c", 0.0366, 0.1041, 0.1269], ["Sb", "8c", 0.1416, 0.5832, 0.8914]], "relaxed_in": "r²SCAN", "starting_structure": "a measured one from the Crystallography Open Database"}, "notes_on_the_results": {"notes": ["Band gap (B3LYP): 0.91 eV, indirect, from a point near k = (0.43, 0, 0) to a point near k = (0.27, 0.24, 0.12). At their nearest, the two edges' k-points lie 0.27 Å⁻¹ apart. The least direct gap is 1.12 eV, at a point near k = (0.47, 0, 0). r²SCAN's own gap is 0.36 eV, and its least direct gap is 0.66 eV. Here k is in the reciprocal axes of the conventional cell."]}, "run_times": {"this_calculation": ["B3LYP single point (16 atoms, 54 k-points): 2.1 min on 16 vCPUs (AMD EPYC).", "B3LYP single point with band energies (16 atoms, 54 k-points, bands at 10 k-points): 7.3 min on 16 vCPUs (AMD EPYC).", "Together these used 2.5 vCPU-hours."]}}